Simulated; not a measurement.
{"formula": "Ca2Ni5Sb3", "space_group": "Cmc2_1", "property": "electric field gradients and quadrupole couplings", "method": {"name": "r²SCAN", "program": "our DFT code", "known_error": "In our tests on 74 crystals, 83 quadrupole couplings of various elements lay typically 10% from the measured ones, and within 25% four times in five, though small ones can be far off."}, "notes": ["The gradients are for atoms at rest. Vzz is the tensor's principal value of largest size. A coupling is the size of eQVzz/h, for the isotope's tabulated quadrupole moment Q (Stone, IAEA, INDC(NDS)-0833, 2021). A site's number counts its element's sites in the structure's order.", "Spin–orbit coupling is left out, which can move the gradients at and beside Sb. In our tests it moved some heavy elements' by next to nothing, and Bi's in Bi₂Se₃ by over half."], "caution": "Some of these results are doubtful; see the notes after them.", "structure": {"cell": {"a": 4.244, "b": 23.15, "c": 7.29}, "sites": [["Ca", "4a", 0, 0.0207, 0], ["Ca", "4a", 0, 0.3399, 0.4875], ["Ni", "4a", 0, 0.1206, 0.3351], ["Ni", "4a", 0, 0.2114, 0.5511], ["Ni", "4a", 0, 0.233, 0.1885], ["Ni", "4a", 0, 0.3566, 0.0308], ["Ni", "4a", 0, 0.4539, 0.1699], ["Sb", "4a", 0, 0.1091, 0.6948], ["Sb", "4a", 0, 0.2644, 0.8636], ["Sb", "4a", 0, 0.4411, 0.7973]], "relaxed_in": "r²SCAN", "starting_structure": "a calculated one from the Alexandria database"}, "values": {"sites": {"Ca1": {"Vzz_1e21_V_per_m2": 1.14, "asymmetry": 0.09, "isotope": "43Ca", "quadrupole_coupling_size_MHz": 1.12, "highest_NQR_line_MHz": 0.24}, "Ca2": {"Vzz_1e21_V_per_m2": -0.98, "asymmetry": 0.91, "isotope": "43Ca", "quadrupole_coupling_size_MHz": 0.968, "highest_NQR_line_MHz": 0.189}, "Ni1": {"Vzz_1e21_V_per_m2": 1.88, "asymmetry": 0.6, "isotope": "61Ni", "quadrupole_coupling_size_MHz": 7.38, "highest_NQR_line_MHz": 3.9}, "Ni2": {"Vzz_1e21_V_per_m2": 1.5, "asymmetry": 0.3, "isotope": "61Ni", "quadrupole_coupling_size_MHz": 5.86, "highest_NQR_line_MHz": 2.98}, "Ni3": {"Vzz_1e21_V_per_m2": -1.76, "asymmetry": 0.53, "isotope": "61Ni", "quadrupole_coupling_size_MHz": 6.9, "highest_NQR_line_MHz": 3.61}, "Ni4": {"Vzz_1e21_V_per_m2": -1.67, "asymmetry": 0.05, "isotope": "61Ni", "quadrupole_coupling_size_MHz": 6.54, "highest_NQR_line_MHz": 3.27}, "Ni5": {"Vzz_1e21_V_per_m2": -2.07, "asymmetry": 0.77, "isotope": "61Ni", "quadrupole_coupling_size_MHz": 8.1, "highest_NQR_line_MHz": 4.43}, "Sb1": {"Vzz_1e21_V_per_m2": 3.85, "asymmetry": 0.42, "Vzz_axis": "at 82° to its shortest bond (to Ni)", "isotope": "121Sb", "quadrupole_coupling_size_MHz": 50.5, "highest_NQR_line_MHz": 14.7}, "Sb2": {"Vzz_1e21_V_per_m2": 10.2, "asymmetry": 0.55, "Vzz_axis": "at 39° to its shortest bond (to Ni)", "isotope": "121Sb", "quadrupole_coupling_size_MHz": 134, "highest_NQR_line_MHz": 38.1}, "Sb3": {"Vzz_1e21_V_per_m2": 4.88, "asymmetry": 0.41, "Vzz_axis": "at 77° to its shortest bond (to Ni)", "isotope": "121Sb", "quadrupole_coupling_size_MHz": 64.1, "highest_NQR_line_MHz": 18.7}}}, "ground_state": {"method": "r²SCAN", "program": "our DFT code", "energy_above_hull_meV_per_atom": 67, "magnetic_order": "none"}, "notes_on_the_results": {"notes": ["By Löwdin's projections, Sb1's p orbital along the axis of Vzz holds 1.28 electrons, and the two across it 1.31 each on average; Sb2's p orbital along the axis of Vzz holds 1.24 electrons, and the two across it 1.28 each on average; Sb3's p orbital along the axis of Vzz holds 1.28 electrons, and the two across it 1.32 each on average. These counts move charge from anions to cations, so they compare only between sites with like neighbours, and to about 0.03 electron. In our tests an imbalance of under 0.2 electron followed the gradient poorly.", "The gradient at Ni1, Ni2, Ni3, Ni4 and Ni5 is less sure than the known error says. In our repeats of gradients over 0.3 × 10²¹ V/m² that passed our other checks, our DFT code's and VASP's sizes differed by over a quarter at 17 of 48 sites of Ni and 12 of 44 of Ir, against 4% of all others.", "At Ca1, Ca2, Ni1, Ni2, Ni3, Ni4 and Ni5, a coarser mesh of k-points may change the gradient by up to a quarter, or by 0.04 × 10²¹ V/m² where it is small.", "Where the asymmetry is near 1, Vzz's sign and axis say little."]}, "run_times": {"this_property": ["Our DFT code, r²SCAN single point with electric field gradients, 2 runs (20 atoms): 46 s (288 k-points) and 2.7 min (560 k-points) on 16 vCPUs.", "Our DFT code, r²SCAN single point (20 atoms, 288 k-points): 1.8 min on 16 vCPUs (Intel Xeon).", "Together these used 85 vCPU-minutes."]}}